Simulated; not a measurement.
{"step": "cyclo[SiSiSi]* → SiSiSi*", "face": "Mo(321)", "about": "Part of a survey of atoms and small clusters of C, B, Si and P, some with N or O, which a precursor or co-reactant might leave in the thermal atomic layer deposition of Mo on itself. The slab was cut from the crystal at rev-vdW-DF2's lattice (a = 3.149 Å), and is 8.2 Å thick, with its lowest 45% of atoms held. It has narrow (110) terraces, between close-packed steps. In rev-vdW-DF2's tests of this slab with Cl, CO and an adatom, a finer k-mesh than the energies' moved an energy of adsorption by up to 0.02 eV (0.9%), a wider cell (where the site was the same) by 0.010 eV (0.5%), and more held layers by 0.007 eV (0.4%), where the percentages are of those energies' mean size.", "method": "Plane-wave PAW DFT in our DFT code. rev-vdW-DF2 made the structures and vibrations, from starts that learned potentials proposed, and r²SCAN+rVV10, optB88-vdW and RPBE are single points on those structures. optB88-vdW is close kin to rev-vdW-DF2, so their agreement shows little, and RPBE has no dispersion, so it binds large fragments too weakly. A star marks what is adsorbed. Each fragment is alone in its cell on a clean face, where a film that grows is crowded and rough. Energies are electronic, with no zero-point energy unless they say so. The slab is Mo66, with its lowest 30 atoms held, in a cell of 1.11 nm² by 25 Å, with a dipole correction. Its k-mesh is 2×2 shifted for structures and 3×3 for energies, which are extrapolated from a Gaussian smearing of 0.2 eV. Each energy had a search for lower electronic states. rev-vdW-DF2's also tested for a magnet, and the other methods have spin only where it found one. Wavenumbers are with the slab held still, so by the reduced mass the stretch of a bond to one of its atoms is too low, by up to about half where that atom is much the lighter. Reactants and products are each at their lowest found, and apart, from runs that aren't among those timed here. Atoms count as bonded within 1.22 times the sum of their covalent radii plus 0.1 Å, and hollows of different stacking aren't told apart.", "search": "The learned potential PET-MAD began 18 scans and 40 guesses with the bonds half made, and refined the lowest, which it also tried at 24 other places. Another learned potential climbed from 32 copies of the lowest tops. DFT tried 2 of the lowest paths, and a lower one may exist. Moves between sites and conformers are taken to be faster than the step. One calculator jumped between all these structures, which is the likely cause of any warning on its trajectory's energy.", "known_errors": ["Against 15 barriers of small molecules on Ru, Rh, Ir and NiAl, derived from measurements (three are those of functionals that match molecular beams, one of them RPBE), the mean absolute error was 0.41 eV (46% of the mean size) in rev-vdW-DF2, 0.50 (55%) in r²SCAN+rVV10, 0.35 (39%) in optB88-vdW and 0.16 (18%) in RPBE. On average rev-vdW-DF2 put the 7 from the gas 0.56 eV (77%) too low, the 5 splittings on the surface 0.29 eV (31%) too low and the 3 recombinations 0.28 eV (22%) too high. In rev-vdW-DF2, 29 differences between them of over 0.2 eV (0.87 on average) were 58% off, and 86% had the right sign. So rev-vdW-DF2 missed our pass mark (0.2 eV and 25%, with differences under 50% off and 85% right in sign). RPBE met it. Trends between faces are barely tested. No measured case had a halogen, a precursor or a large ligand, or was on Mo or a silicide.", "No measured case had B, Si, P, a bare cluster or a C–C scission, and the error in an energy of formation grows with each atom.", "A random 162 steps were searched again on PET-MAD alone, about three times as hard and from another seed. In rev-vdW-DF2 its top was over 0.1 eV lower (about 14% of a typical barrier) in 24, and that much higher in 11. Only 10 of the lower ones were converged saddles that lead to the products, and those were at most 0.5 eV lower.", "As a test of the program alone, VASP made r²SCAN+rVV10 single points on the same structures for 1099 steps of smaller fragments without spin. Its barriers differed from our DFT code's by a mean 0.004 eV (0.6% of their mean size), and by at most 0.03."], "outcome": "The top is a saddle that was converged on DFT's forces, with a negative curvature along its mode. DFT relaxations from its two sides gave the structures before and after it. Those could stop at 0.05 eV/Å, so either may be a shelf and no true minimum.", "top_above_the_reactants_eV": {"rev-vdW-DF2": 0.08, "r²SCAN+rVV10": 0.12, "optB88-vdW": 0.07, "RPBE": 0.14, "range": "0.07 eV, 68% of their mean size (0.05 eV without RPBE)"}, "reaction_energy_eV": {"rev-vdW-DF2": -1.52, "r²SCAN+rVV10": -1.67, "optB88-vdW": -1.44, "RPBE": -1.45, "range": "0.23 eV, 15% of their mean size (0.23 eV without RPBE)", "signs": "agree"}, "rates": {"about": "By transition-state theory, at kT/h over the highest in free energy of the top and the two sides, with no tunnelling, diffusion or count of equivalent paths. Where two fragments meet, a constant is per site, and is to be multiplied by both coverages. The adsorbate's atoms vibrate harmonically on a rigid slab, with imaginary modes and those under 50 cm⁻¹ raised to that, which understates the entropy of what is loosely bound.", "°C": [200, 300, 400], "forward": {"rev-vdW-DF2_zero_point_change_to_the_top_eV": 0.0, "rev-vdW-DF2_prefactor_over_the_top_at_300_°C_per_s": "2.3e+12", "log10_rate_constant_per_s": {"rev-vdW-DF2": [11.5, 11.7, 11.8], "r²SCAN+rVV10": [11.1, 11.3, 11.5], "optB88-vdW": [11.7, 11.8, 11.9], "RPBE": [10.9, 11.2, 11.4], "range": [0.8, 0.6, 0.5], "range_without_RPBE": [0.6, 0.5, 0.4]}}, "backward": {"rev-vdW-DF2_zero_point_change_to_the_top_eV": 0.0, "rev-vdW-DF2_prefactor_over_the_top_at_300_°C_per_s": "3.4e+12", "log10_rate_constant_per_s": {"rev-vdW-DF2": [-4.5, -1.5, 0.6], "r²SCAN+rVV10": [-6.6, -3.2, -0.9], "optB88-vdW": [-3.5, -0.7, 1.3], "RPBE": [-4.4, -1.4, 0.7], "range": [3.1, 2.5, 2.2], "range_without_RPBE": [3.1, 2.5, 2.2]}}}, "in_rev-vdW-DF2": {"apart": {"cyclo[SiSiSi]*": "Si to 4 Mo; Si to 5 Mo; Si to 2 Mo", "SiSiSi*": "Si to 6 Mo (×3)"}, "along_the_path": {"before": {"eV_against_the_top_on_the_structures_mesh": -0.06, "parting_Si1–Si2_Å": 2.72, "bonded": "Si to 4 Mo; Si to 5 Mo; Si to 2 Mo"}, "top": {"eV_against_the_top_on_the_structures_mesh": 0.0, "parting_Si1–Si2_Å": 3.48, "bonded": "Si to 6 Mo; Si to 4 Mo; Si to 2 Mo"}, "after": {"eV_against_the_top_on_the_structures_mesh": -1.58, "parting_Si1–Si2_Å": 5.48, "bonded": "Si to 6 Mo (×3)"}}, "at_the_top": {"bonds_to_the_slab_Å": {"Si1–Mo(s)": [2.53, 2.56, 2.63, 2.8, 3.12, 3.13], "Si2–Mo(s)": [2.43, 2.56, 2.64, 2.9], "Si3–Mo(s)": [2.52, 2.69]}, "own_bonds_Å": {"Si1–Si3": 2.54, "Si2–Si3": 2.35}, "bader_charge_e": -0.77, "bader_charges_e": {"Si1": -0.36, "Si2": -0.29, "Si3": -0.12}, "work_function_eV": {"clean": 4.45, "with_it": 4.65}, "d_band_centre_of_the_bonded_atoms_when_clean_eV": -0.2, "largest_move_of_a_slab_atom_Å": 0.11, "wavenumbers_cm-1": "42 116 193 213 237 248 259 288 408", "structure_Å": "Si1 0.00 0.00 0.73; Si2 2.65 -2.25 0.81; Si3 0.57 -2.18 1.91; Mo(s) -1.06 0.37 -1.53; Mo(s) 0.97 -1.48 -1.43; Mo(s) 1.94 0.92 -0.66; Mo(s) -0.09 2.79 -0.67; Mo(s) -3.02 -0.36 0.01; Mo(s) -1.13 -2.27 0.05; Mo(s) 2.97 -3.39 -1.47; Mo(s) 3.99 -0.89 -0.69; Mo(s) 0.94 -4.13 0.08"}}, "doubts": ["Some of these results are doubtful; see the notes after them."], "notes_on_the_results": {"doubts": ["cyclo[SiSiSi]* has Si and Si 2.73 Å apart, well beyond a single bond, so they're neighbours with at most a weak bond, and parting them may be no more than a hop.", "SiSiSi* has Si and Si 2.88 Å apart, well beyond a single bond, so they're neighbours with at most a weak bond, and parting them may be no more than a hop.", "On a rigid slab the saddle has no imaginary mode, so its lowest one is left out of the rates."]}, "run_times": ["a search for a fragment's poses with the learned potential PET-MAD (69 atoms): 415 s on 16 vCPUs (Intel Xeon).", "a search for a step's saddles with the learned potential PET-MAD (69 atoms): 404 s on 16 vCPUs (AMD EPYC).", "rev-vdW-DF2 search for a saddle and its ends in our DFT code, with the learned potential PET-MAD choosing the steps, 2 runs (69 atoms): 303 to 728 s each on 16 vCPUs (AMD EPYC, Intel Xeon).", "rev-vdW-DF2 relaxation of a slab in our DFT code (66 atoms): 29 s on 16 vCPUs (AMD EPYC).", "rev-vdW-DF2 single point on a slab in our DFT code, with a search for lower electronic states, 3 runs (66 to 69 atoms): 16 to 826 s each on 16 vCPUs (AMD EPYC, Intel Xeon).", "r²SCAN+rVV10 single point on a slab in our DFT code, with a search for lower electronic states, 2 runs (66 to 69 atoms): 106 to 117 s each on 16 vCPUs (AMD EPYC).", "optB88-vdW single point on a slab in our DFT code, with a search for lower electronic states, 2 runs (66 to 69 atoms): 36 to 71 s each on 16 vCPUs (AMD EPYC, Intel Xeon).", "RPBE single point on a slab in our DFT code, with a search for lower electronic states, 2 runs (66 to 69 atoms): 34 to 50 s each on 16 vCPUs (AMD EPYC).", "searches for saddles and their ends with a learned potential, and not DFT (69 atoms): 18 s on one shared H100.", "rev-vdW-DF2 force constants of an adsorbate by finite differences in our DFT code (69 atoms): 206 s on 16 vCPUs (AMD EPYC)."]}